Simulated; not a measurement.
{"formula": "BeH2", "space_group": "Ibam", "property": "the elastic constants, and the bulk, shear and Young's moduli", "method": {"name": "small strains, starting from the crystal as relaxed in vdW-DF3-opt2", "program": "VASP 6.6.1", "run_in": "vdW-DF3-opt2", "as_run": ["VASP strained the relaxed crystal, in vdW-DF3-opt2."], "by_quantity": ["bulk modulus: vdW-DF3-opt2, Hill's mean"], "in_general": "The cell is strained slightly along each independent direction, its atoms are relaxed, and the elastic constants are read from the stresses, in the ground state's own method and magnetic order. The moduli are Hill's means for a dense polycrystal at 0 K. They say how a perfect crystal gives at first, and nothing of when it yields or breaks. Our DFT code, VASP or ABINIT gives the forces and stresses, and our own scripts fit the constants to them. Outside our DFT code they also relax the atoms, and they correct VASP's stress for its cutoff."}, "notes": ["VASP strained the relaxed crystal, in vdW-DF3-opt2."], "structure": {"cell": {"a": 4.055, "b": 8.913, "c": 7.601}, "sites": [["Be", "4a", 0, 0, 0.25], ["Be", "8j", 0.1229, 0.1682, 0], ["H", "8j", 0.2282, 0.8137, 0], ["H", "16k", 0.2316, 0.0886, 0.1527]], "relaxed_in": "vdW-DF3-opt2", "starting_structure": "a measured one from the Crystallography Open Database"}, "values": {"bulk_modulus_in_GPa": 27, "shear_modulus_in_GPa": 27, "Young's_modulus_in_GPa": 61}, "notes_on_the_results": {"notes": ["Elastic constants in GPa (atoms relaxed under strains of about 1%, x along a and y in the plane of a and b): C₁₁ = 52.7, C₁₂ = 1.9, C₁₃ = 2.8, C₂₂ = 72.7, C₂₃ = 13.3, C₃₃ = 92.9, C₄₄ = 33.7, C₅₅ = 16.3, C₆₆ = 24.3.", "A polycrystal, by Hill's mean: bulk modulus 27.2 GPa, shear modulus 26.9 GPa, Young's modulus 60.7 GPa, Poisson's ratio 0.13."]}, "run_times": {"this_calculation": ["The learned potential PET-OMat, finite-difference Hessian to precondition DFT's relaxation, 7 runs (18 atoms): 9 to 11 s each on 4 vCPUs, summing to 73 s.", "VASP, vdW-DF3-opt2 relaxation in a fixed cell for the elastic constants, 7 runs (18 atoms, 144 k-points): from 36 s (2 steps) to 71 s (3 steps) on 32 vCPUs, summing to 7.2 min.", "Together these used 3.9 vCPU-hours."]}}